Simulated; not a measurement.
{"formula": "Hf5TaN6", "space_group": "C2/m", "property": "electric field gradients and quadrupole couplings", "method": {"name": "r²SCAN", "program": "dft", "known_error": "In our tests on 74 crystals, 83 quadrupole couplings of various elements lay typically 10% from the measured ones, and within 25% four times in five, though small ones can be far off."}, "notes": ["The gradients are for atoms at rest. Vzz is the tensor's principal value of largest size. A coupling is the size of eQVzz/h, for the isotope's tabulated quadrupole moment Q (Stone, IAEA, INDC(NDS)-0833, 2021). A site's number counts its element's sites in the structure's order.", "Spin–orbit coupling is left out, which can move the gradients at and beside Hf and Ta. In our tests it moved some heavy elements' by next to nothing, and Bi's in Bi₂Se₃ by over half."], "caution": "Some of these results are doubtful; see the notes after them.", "structure": {"cell": {"a": 5.521, "b": 9.557, "c": 5.503, "beta": 109.32}, "sites": [["Hf", "2a", 0, 0, 0], ["Hf", "4g", 0, 0.3369, 0], ["Hf", "4h", 0, 0.1662, 0.5], ["Ta", "2d", 0, 0.5, 0.5], ["N", "4i", 0.2461, 0, 0.7506], ["N", "8j", 0.2472, 0.1689, 0.248]], "relaxed_in": "r²SCAN", "starting_structure": "a calculated one from the Alexandria database"}, "values": {"sites": {"Hf1": {"Vzz_1e21_V_per_m2": -2.08, "asymmetry": 0.74, "isotope": "177Hf", "quadrupole_coupling_size_MHz": 169, "highest_NQR_line_MHz": 34.1}, "Hf2": {"Vzz_1e21_V_per_m2": -0.9, "asymmetry": 0.75, "isotope": "177Hf", "quadrupole_coupling_size_MHz": 73.6, "highest_NQR_line_MHz": 14.8}, "Hf3": {"Vzz_1e21_V_per_m2": -1.04, "asymmetry": 0.52, "isotope": "177Hf", "quadrupole_coupling_size_MHz": 85.0, "highest_NQR_line_MHz": 17.7}, "Ta": {"Vzz_1e21_V_per_m2": -2.01, "asymmetry": 0.26, "isotope": "181Ta", "quadrupole_coupling_size_MHz": 154, "highest_NQR_line_MHz": 32.8}, "N1": {"Vzz_1e21_V_per_m2": 1.01, "asymmetry": 0.28, "Vzz_axis": "along its bonds to Hf and Ta", "isotope": "14N", "quadrupole_coupling_size_MHz": 0.497, "highest_NQR_line_MHz": 0.407}, "N2": {"Vzz_1e21_V_per_m2": 1.08, "asymmetry": 0.23, "Vzz_axis": "along its bonds to Hf and Ta", "isotope": "14N", "quadrupole_coupling_size_MHz": 0.532, "highest_NQR_line_MHz": 0.43}}}, "ground_state": {"method": "r²SCAN", "program": "dft", "energy_above_hull_meV_per_atom": 88, "magnetic_order": "none"}, "notes_on_the_results": {"notes": ["By Löwdin's projections, N1's p orbital along the axis of Vzz holds 1.39 electrons, and the two across it 1.43 each on average; N2's p orbital along the axis of Vzz holds 1.40 electrons, and the two across it 1.43 each on average. These counts move charge from anions to cations, so they compare only between sites with like neighbours, and to about 0.03 electron. In our tests an imbalance of under 0.2 electron followed the gradient poorly.", "At Hf1, Hf2, Hf3 and Ta, a coarser mesh of k-points may change the gradient by up to a quarter, or by 0.04 × 10²¹ V/m² where it is small."]}, "run_times": {"this_property": ["r²SCAN single point with electric field gradients, 2 runs (12 atoms): 18 s (9×9×9 k-mesh) and 39 s (1,584 k-points) on 16 vCPUs (AMD EPYC).", "r²SCAN single point (12 atoms, 9×9×9 k-mesh): 24 s on 16 vCPUs (AMD EPYC).", "Together these used 22 vCPU-minutes."]}}